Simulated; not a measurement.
{"formula": "AsSeI", "space_group": "P2_1/c", "property": "the gap and the moments in a hybrid functional", "method": {"name": "a hybrid functional, starting from the crystal as relaxed in r²SCAN+rVV10", "program": "dft", "settings": {"hybrid": "r2SCANh"}, "run_in": "r²SCANh", "as_run": ["The DFT code calculated the crystal as relaxed in r²SCAN+rVV10, with no atom moved, in r²SCANh, which has 10% exact exchange at every range, with the rest of exchange and correlation from r²SCAN."], "in_general": "Bands and any moments are made self-consistent in the hybrid from the ground state's magnetic order, with atoms held and without spin–orbit coupling. The less a crystal screens, the more exact exchange it needs. In our tests against 125 nonmagnetic solids' measured gaps, HSE06 was mostly nearer where PBE0 gave under 5 eV, which averaged 0.5 too wide. PBE0 was nearer above. Beyond 6.5 eV both fell short. The DFT code gives the levels and the moments, and our own scripts find the band edges among them.", "caveats": ["Spin–orbit coupling, which is left out, may narrow this gap. In our tests on 207 iodides, pooled over methods from PBE and r²SCAN to hybrids and G₀W₀, it took 0.2 eV off the gap in the median, and up to 0.5."]}, "notes": ["The DFT code calculated the crystal as relaxed in r²SCAN+rVV10, with no atom moved, in r²SCANh, which has 10% exact exchange at every range, with the rest of exchange and correlation from r²SCAN."], "structure": {"cell": {"a": 8.903, "b": 4.097, "c": 13.001, "beta": 130.51}, "sites": [["As", "4e", 0.2207, 0.1269, 0.3616], ["Se", "4e", 0.0882, 0.5458, 0.1853], ["I", "4e", 0.3587, -0.0036, 0.0808]], "relaxed_in": "r²SCAN+rVV10", "starting_structure": "a measured one from the Crystallography Open Database"}, "values": {"band_gap_by_r²SCANh_in_eV": 2.1}, "notes_on_the_results": {"notes": ["Band gap (r²SCANh): 2.10 eV, indirect, from Γ to the zone-boundary point k = (0.5, 0, 0). The least direct gap is 2.16 eV, at the zone-boundary point k = (0.5, 0, 0). Spin–orbit coupling, which is left out, may narrow this gap. In our tests on 207 iodides, pooled over methods from PBE and r²SCAN to hybrids and G₀W₀, it took 0.2 eV off the gap in the median, and up to 0.5. r²SCAN+rVV10's own gap is 1.58 eV, and its least direct gap is 1.64 eV. Here k is in the reciprocal axes of the conventional cell."]}, "run_times": {"this_calculation": ["r²SCANh single point with band energies (12 atoms, 30 k-points, bands at 3 k-points): 2.2 min on 16 vCPUs (Intel Xeon)."]}}